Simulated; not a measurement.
{"material": "amorphous Ge₂₅As₁₅Te₆₀", "family": "selector and phase-change alloys", "design": {"base": "Te", "second": "As", "second_percent": 15, "third": "Ge", "third_percent": 25, "fourth": null, "fourth_percent": 0}, "nominal_atomic_percent": {"As": 15.0, "Ge": 25.0, "Te": 60.0}, "method": "One cell of this glass, which learned potentials quenched from the melt and DFT then relaxed. One cell's values scatter about the glass's. The melts were cooled under a load, which was chosen to bring six trial glasses near their measured densities. So fast a quench leaves more disorder than a real glass has, and the composition may really crystallise or unmix. VASP then calculated the cells in r²SCAN+rVV10 at one k-point, without spin. A cell counts as relaxed if no force is over 0.15 eV/Å. A learned potential proposes how the ions follow a strain or a field, and directions in which it slides are pinned. That can leave one cell's modulus a fifth too high. The moduli are Voigt's averages, an upper bound. Neighbours are counted within 0.4 Å of the sum of their covalent radii but not across four-membered rings, and their means are over the atoms. The mean bond length averages each kind of bond's median. The formation energy is from the elements' crystals and molecules, whose runs had their own cutoff and k-meshes, with no correction. The electrons' responses are plain r²SCAN's. The spectrum is of independent electrons on a finer mesh, with the empty bands raised by HSE06's shift. Tauc's line is fitted where α is 100,000 to 400,000 per cm. The index is at 1550 nm, from that spectrum alone. The index leaves out the defects' absorption, below the Tauc gap or under 0.25 eV in r²SCAN. A nearly gapless cell's index can be a fifth from the others'.", "check_against_measurements": {"summary": "Against measurements on chalcogenide films and glasses, this method's mean error, and its root-mean-square error in a change, were: density 3% low and 4% (32 cases, and 1 with no value); Young's modulus 14% low and 20% (32 cases); index 7% high and 11% (18 cases); dielectric constant κ 4% high and 24% (8 cases, and 2 with no value); Tauc gap 22% low and 29% (27 cases). Over amorphous materials of all sorts, they were 1% high and 2% for 50 bond lengths, and 1% high and 13% for 53 coordination numbers. Between like materials the Tauc gap did no better than predicting no change. There were too few cases to judge dielectric constant κ. No formation energy or thermal conductivity was compared.", "properties": {"density": {"bar": "met", "least_change_taken_as_resolved": "10%"}, "Young's modulus": {"bar": "missed, with an error in a change of 20%, against a bar of 13% and 44% for predicting no change", "least_change_taken_as_resolved": "22%"}, "refractive index": {"bar": "missed, with an error in a change of 11%, against a bar of 3.5% and 22% for predicting no change", "least_change_taken_as_resolved": "13%"}, "mean bond length": {"bar": "missed, with an error in a change of 2.7% among films, against a bar of 2% and 22% for predicting no change", "least_change_taken_as_resolved": "4%"}, "mean coordination number": {"bar": "missed, with an error in a change of 13% (15% among films), against a bar of 10% and 69% for predicting no change", "least_change_taken_as_resolved": "17%"}}, "failed": {"Tauc gap, between like materials": "an error in a change of 29%, against a bar of 9% and 24% for predicting no change"}}, "atoms_in_the_cell": {"As": 16, "Ge": 26, "Te": 62}, "density_g_per_cm3": 5.316, "youngs_modulus_gpa": 23.572, "mean_coordination": 2.731, "mean_bond_length_angstrom": 2.642, "formation_energy_ev_per_atom": 0.067, "refractive_index": 4.269, "tauc_gap_ev": 0.653, "bulk_modulus_gpa": 17.21, "shear_modulus_gpa": 9.268, "hse06_gap_between_levels_at_gamma_ev": 0.5, "failures": ["It gave no response to a field. Its ε∞ was very uneven or far too large, as a level in the gap can make it, and is left out."], "structure_from_the_learned_potential": {"cubic_cell_side_angstrom": 15.027, "positions_angstrom": {"As": [[2.644, 3.933, 12.335], [1.056, 12.982, 14.727], [0.895, 4.038, 9.035], [11.79, 7.35, 9.337], [6.314, 11.987, 8.076], [9.501, 1.686, 7.371], [8.206, 9.857, 10.502], [12.524, 7.078, 4.214], [14.686, 8.308, 4.211], [10.414, 13.818, 3.446], [14.006, 11.988, 3.269], [4.739, 3.3, 13.495], [10.136, 4.767, 2.028], [5.681, 9.766, 1.595], [3.924, 13.452, 10.937], [5.424, 7.974, 3.415]], "Ge": [[4.152, 11.738, 9.203], [0.57, 13.06, 8.98], [0.781, 6.518, 5.426], [12.531, 13.219, 6.708], [3.869, 13.636, 3.825], [11.612, 0.501, 6.942], [6.693, 4.221, 3.544], [8.91, 0.601, 9.46], [1.78, 7.332, 11.553], [10.792, 7.784, 11.629], [10.019, 6.233, 6.001], [14.128, 11.508, 14.449], [6.144, 9.815, 11.828], [14.499, 7.625, 8.308], [6.327, 14.35, 7.454], [7.746, 12.209, 10.062], [7.017, 0.773, 13.911], [5.343, 12.132, 12.565], [3.09, 4.945, 8.225], [1.054, 12.78, 2.178], [12.49, 13.554, 2.116], [14.043, 8.171, 13.991], [14.792, 0.085, 14.68], [4.374, 2.214, 5.766], [7.064, 11.403, 2.855], [1.938, 9.939, 11.488]], "Te": [[7.589, 10.604, 5.264], [13.839, 9.532, 6.325], [2.768, 9.722, 14.15], [13.275, 1.635, 8.6], [4.408, 12.187, 14.899], [5.044, 9.59, 5.525], [4.392, 0.812, 14.288], [13.603, 2.77, 11.887], [11.849, 12.736, 14.703], [2.864, 11.264, 3.369], [14.865, 5.69, 10.763], [13.011, 0.184, 12.775], [7.598, 13.458, 12.526], [13.715, 0.792, 1.907], [9.915, 1.759, 11.533], [2.257, 7.466, 7.345], [7.446, 2.853, 12.338], [2.251, 5.23, 3.714], [4.505, 9.216, 9.912], [7.767, 6.931, 7.33], [11.218, 8.701, 2.597], [9.278, 11.767, 1.631], [13.939, 5.368, 6.847], [11.963, 6.634, 13.687], [1.971, 0.133, 2.886], [6.364, 7.683, 13.322], [1.306, 2.217, 14.726], [12.695, 4.894, 2.68], [14.082, 3.834, 14.356], [4.979, 2.255, 3.237], [14.684, 13.61, 5.283], [3.96, 5.934, 11.086], [6.264, 13.89, 2.878], [10.152, 8.541, 7.628], [11.75, 1.263, 4.494], [8.113, 0.14, 5.726], [3.902, 14.684, 6.423], [0.611, 0.43, 7.834], [10.798, 4.972, 9.691], [6.635, 5.604, 1.298], [8.451, 1.166, 1.109], [9.129, 3.373, 4.071], [8.753, 6.161, 11.372], [14.1, 10.109, 12.181], [14.159, 9.576, 1.193], [9.885, 13.231, 9.174], [6.291, 0.89, 9.54], [13.179, 12.094, 9.013], [9.025, 7.377, 3.691], [2.494, 2.247, 10.382], [11.017, 11.827, 5.107], [2.95, 7.742, 2.532], [5.63, 5.603, 5.563], [7.827, 9.222, 0.162], [1.35, 6.962, 14.144], [4.1, 4.96, 0.417], [10.548, 2.694, 0.238], [2.004, 3.195, 6.12], [1.361, 13.242, 11.49], [2.145, 11.515, 7.58], [10.052, 10.179, 12.304], [6.151, 3.403, 7.273]]}}, "structure_relaxed_by_dft": {"cubic_cell_side_angstrom": 15.089, "positions_angstrom": {"As": [[2.692, 3.972, 12.452], [1.035, 13.211, 14.751], [0.825, 4.105, 9.109], [11.982, 7.382, 9.303], [6.208, 11.937, 7.99], [9.34, 1.66, 7.318], [8.107, 9.721, 10.43], [12.738, 7.134, 4.366], [14.891, 8.314, 4.083], [10.298, 13.576, 3.253], [14.026, 12.126, 3.246], [4.725, 3.181, 13.668], [10.371, 4.746, 2.354], [5.751, 9.789, 1.621], [3.824, 13.459, 10.93], [5.516, 7.987, 3.44]], "Ge": [[4.087, 11.723, 9.194], [0.447, 13.079, 8.9], [0.953, 6.571, 5.375], [12.339, 13.342, 6.558], [3.802, 13.701, 3.861], [11.545, 0.66, 6.904], [6.992, 4.15, 3.694], [8.838, 0.567, 9.437], [1.923, 7.399, 11.747], [10.887, 7.764, 11.549], [10.161, 6.183, 6.177], [14.208, 11.655, 14.458], [6.065, 9.787, 11.823], [14.854, 7.9, 8.247], [6.238, 14.301, 7.435], [7.709, 12.094, 9.962], [7.11, 0.608, 14.119], [5.223, 12.1, 12.566], [3.075, 4.905, 8.266], [0.991, 12.96, 2.146], [12.47, 13.609, 2.018], [14.091, 8.195, 14.113], [14.708, 0.218, 14.762], [4.44, 2.167, 5.823], [7.142, 11.41, 2.887], [2.027, 10.0, 11.709]], "Te": [[7.885, 10.418, 5.176], [14.171, 9.69, 6.17], [2.749, 9.743, 14.373], [12.921, 1.07, 9.123], [4.35, 12.278, 14.941], [5.21, 9.737, 5.464], [4.404, 0.722, 14.499], [13.558, 2.975, 11.95], [11.918, 12.89, 14.57], [2.783, 11.367, 3.339], [15.05, 5.829, 10.89], [12.739, 0.501, 12.987], [7.436, 13.438, 12.28], [13.608, 0.845, 1.957], [9.815, 1.821, 11.459], [2.448, 7.529, 7.269], [7.296, 2.787, 12.543], [2.341, 5.197, 3.647], [4.488, 9.17, 9.817], [7.801, 6.913, 7.259], [11.307, 8.689, 2.693], [9.225, 11.981, 1.425], [14.142, 5.604, 6.914], [11.956, 6.728, 13.723], [1.981, 0.208, 2.904], [6.259, 7.673, 13.36], [1.279, 2.267, 14.733], [12.958, 5.055, 2.696], [14.163, 3.968, 14.423], [5.17, 2.23, 3.322], [14.527, 13.888, 5.209], [4.091, 5.989, 11.251], [6.247, 13.873, 3.023], [10.247, 8.606, 7.715], [12.385, 2.244, 5.03], [8.068, 15.061, 5.718], [3.794, 14.715, 6.438], [0.265, 0.479, 7.975], [10.94, 4.977, 9.526], [6.714, 5.5, 1.381], [8.518, 1.37, 1.314], [9.638, 3.343, 4.502], [8.94, 6.059, 11.202], [14.231, 10.119, 12.283], [14.158, 9.755, 1.177], [9.919, 13.279, 9.322], [6.205, 0.814, 9.51], [13.163, 11.976, 8.725], [9.195, 7.212, 3.718], [2.456, 2.335, 10.477], [11.133, 11.641, 4.901], [3.043, 7.75, 2.571], [5.692, 5.531, 5.648], [7.815, 9.137, 0.12], [1.394, 7.032, 14.36], [4.176, 4.939, 0.492], [10.547, 2.871, 0.339], [2.082, 3.184, 6.181], [1.251, 13.313, 11.416], [2.046, 11.461, 7.601], [10.054, 10.156, 12.097], [6.199, 3.304, 7.427]]}}, "run_times": ["melt and quench on a learned NEP in LAMMPS, and an anneal on PET-MAD-S 1.6, 6 runs (96 to 104 atoms): 711 to 915 s each on 4 vCPUs (AMD EPYC, Intel Xeon).", "r²SCAN+rVV10 relaxation in VASP, 6 runs (96 to 104 atoms): 555 to 1,288 s each on 16 vCPUs (AMD EPYC, Intel Xeon).", "r²SCAN response to a field in VASP, 4 runs (96 to 104 atoms): 2,801 to 4,107 s each on 16 vCPUs (AMD EPYC, Intel Xeon).", "r²SCAN+rVV10 force constants in VASP, 4 runs (96 to 104 atoms): 519 to 1,252 s each on 16 vCPUs (AMD EPYC, Intel Xeon).", "r²SCAN+rVV10 elastic constants in VASP, 6 runs (96 to 104 atoms): 765 to 1,900 s each on 16 vCPUs (AMD EPYC, Intel Xeon).", "HSE06 levels in VASP, 4 runs (96 to 104 atoms): 162 to 324 s each on 16 vCPUs (AMD EPYC, Intel Xeon).", "r²SCAN optical spectrum in VASP, 4 runs (96 to 104 atoms): 582 to 774 s each on 16 vCPUs (AMD EPYC)."]}